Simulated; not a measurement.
{"formula": "InS", "space_group": "R-3m", "property": "effective masses", "method": {"name": "r²SCAN+rVV10 without spin–orbit coupling or phonons, as the bare bands' conductivity masses, averaged over each edge's carriers at 300 K", "program": "The DFT code and BoltzTraP2 26.3.1", "known_error": "In our tests against HSE06 with spin–orbit coupling, r²SCAN's mean masses were 8% off for the electrons of 12 semiconductors and 13% off for the holes of nine, which were mostly too light."}, "notes": ["A carrier's mass is the harmonic mean over directions.", "The distance to the next band is the least at one k-point, among the states within 0.1 eV of the edge.", "Coordinates of k are in the reciprocal axes of the conventional cell.", "The remaining notes are on the crystal's structure and ground state.", "The gap in r²SCAN+rVV10 is typically 20 to 30% too narrow, by our tests."], "values": {"electron_mass_mₑ": 0.18, "electron_masses_by_direction_mₑ": {"in the ab plane": 0.21, "along c": 0.15}, "electron_density_of_states_mass_mₑ": 0.18, "effective_density_of_conduction_states_at_300_K_per_cm3": 1.9e+18, "conduction_bottom_at": "zone-boundary point k = (0, 0, 1.5)", "distance_to_the_next_conduction_band_eV": 1.76, "hole_mass_mₑ": 0.42, "hole_masses_by_direction_mₑ": {"in the ab plane": 2.1, "along c": 0.16}, "hole_density_of_states_mass_mₑ": 0.89, "effective_density_of_valence_states_at_300_K_per_cm3": 2.1e+19, "valence_top_at": "zone-boundary point k = (0, 0, 1.5)", "distance_to_the_next_valence_band_eV": 1.34}, "measured": ["Measured on InS (orthorhombic, Pnnm): electron mass 0.4 m_e."], "structure": {"cell": {"a": 3.875, "c": 24.407}, "sites": [["In", "6c", 0, 0, 0.0572], ["S", "6c", 0, 0, 0.2284]], "relaxed_in": "r²SCAN+rVV10", "starting_structure": "a guess, made by putting other elements into another crystal's structure, and relaxing or resizing it with learned potentials"}, "ground_state": {"method": "r²SCAN+rVV10", "program": "dft", "energy_above_hull_meV_per_atom": 18, "magnetic_order": "none"}, "notes_on_the_results": {"notes": ["The remaining notes are on the crystal's structure and ground state.", "The crystal lies 18 meV per atom above another structure of this formula, a measured one (COD 1540925) in space group Pnnm."]}, "run_times": {"this_property": ["r²SCAN+rVV10 single point with band energies, 6 runs (4 atoms, 100 k-points): from 6 s (bands at 66 k-points) to 7 s (bands at 320 k-points) on 4 vCPUs (AMD EPYC), summing to 38 s.", "BoltzTraP2, band interpolation and Boltzmann transport (4 atoms, 2 bands, 401 irreducible k-points): 24 s on 4 vCPUs (Intel Xeon).", "Together these used 4.1 vCPU-minutes."]}}